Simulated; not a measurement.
{"formula": "Li4Sc3US8", "space_group": "R-3m", "property": "band gap", "method": {"name": "HSE06, without phonons or spin–orbit coupling", "program": "dft", "known_error": "We have no test on such magnets, and in our tests on four magnetic dioxides of actinides HSE06 missed the measured gap by 0.3 eV on average."}, "notes": ["Whether the gap is direct is left open, since the calculated cell is nearly 4 copies of a smaller one, whose bands it folds together.", "HSE06 with spin–orbit coupling isn't set up here for magnets.", "Spin–orbit coupling, which is left out, splits a partly filled f shell, and may change this gap markedly.", "The remaining notes are on the crystal's structure and ground state.", "A partly filled 5f shell has several states in r²SCAN, and a calculation can end in one that is up to 0.1 eV per atom above the lowest, with another gap and another ranking of the magnetic orders.", "The ground state's moments on uranium are the spins alone, without the orbital moments that spin–orbit coupling brings. The real moments on uranium, and their order, may be quite different, or they may vanish.", "r²SCAN puts the filled 5f levels of uranium too high and the empty ones too low, which can close a gap, and then makes its magnetic order unreliable.", "r²SCAN can give a metal moments that are too large, or that the real one lacks, and can choose the wrong order."], "caution": "The crystal's structure or ground state is in some doubt; see the notes after the results.", "structure": {"cell": {"a": 7.531, "c": 18.35}, "sites": [["Li", "3a", 0, 0, 0], ["Li", "9e", 0.5, 0, 0], ["Sc", "9d", 0.5, 0, 0.5], ["U", "3b", 0, 0, 0.5], ["S", "6c", 0, 0, 0.2459], ["S", "18h", 0.1598, 0.8402, 0.0846]], "relaxed_in": "r²SCAN", "starting_structure": "a calculated one from the Alexandria database"}, "values": {"band_gap_eV": 0.08, "gap_type": null, "least_direct_gap_eV": null, "band_gap_with_spin_orbit_eV": null}, "ground_state": {"method": "r²SCAN", "program": "dft", "energy_above_hull_meV_per_atom": 31, "band_gap_eV": 0.0, "band_gap_with_spin_orbit_eV": 0.0, "magnetic_order": "ferromagnetic", "kind_of_order_is_decided_in_this_method": false}, "notes_on_the_results": {"notes": ["The remaining notes are on the crystal's structure and ground state.", "The magnetic order is undecided, since the lowest states are too close to rank with confidence."]}, "run_times": {"this_property": ["HSE06 single point with band energies, 3 runs (16 atoms, 4×4×4 k-mesh, spin-polarised): from 4.3 min to 7.4 min (both of those: bands at 3 k-points) on 16 vCPUs (Intel Xeon), summing to 19 min.", "HSE06 single point with band energies (16 atoms, 4×4×4 k-mesh, bands at 4 k-points, spin-polarised): 2.8 min on 32 vCPUs (Intel Xeon).", "PBEsol+U single point, 2 runs (16 atoms, 2×2×2 k-mesh, spin-polarised): 11 to 14 s each on 4 vCPUs (Intel Xeon).", "PBEsol+U search for the lowest filling of the orbitals (16 atoms, 2×2×2 k-mesh, spin-polarised, light settings): 43 s on 4 vCPUs (Intel Xeon).", "Together these used 6.5 vCPU-hours."]}}